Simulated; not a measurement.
{"formula": "RhAu3Sn6", "space_group": "P2_1/c", "property": "plasma frequency and Fermi velocity", "method": {"name": "r²SCAN", "program": "The DFT code and BoltzTraP2 26.3.1", "known_error": "In our tests on 28 metals, its plasma frequencies missed the measured ones by 13% in the median and were mostly too high, most of all in the magnets Fe and FeSn, at 1.7 and 2.6 times the measured."}, "notes": ["BoltzTraP2 interpolated the bands from 2620 irreducible k-points. The sums over the Fermi surface are at 300 K, without spin–orbit coupling. The plasma frequency is Drude's, unscreened. All electrons are taken to have one mean free path λ, which isn't calculated. Correlations that make electrons heavier are left out."], "values": {"plasma_frequency_eV": 3.51, "rms_fermi_velocity_1e5_m_per_s": 5.41, "resistivity_times_mean_free_path_1e-16_ohm_m2": 23.3, "lowest_plasma_frequency_eV": 3.41, "highest_plasma_frequency_eV": 3.67, "resistivity_times_mean_free_path_along_best_axis_1e-16_ohm_m2": 21.7, "resistivity_times_mean_free_path_along_worst_axis_1e-16_ohm_m2": 24.5}, "structure": {"cell": {"a": 7.047, "b": 6.653, "c": 11.754, "beta": 123.97}, "sites": [["Rh", "2a", 0, 0, 0], ["Au", "2d", 0.5, 0, 0.5], ["Au", "4e", 0.189, 0.1776, 0.7091], ["Sn", "4e", 0.0828, 0.1633, 0.415], ["Sn", "4e", 0.2577, 0.6229, 0.4086], ["Sn", "4e", 0.3973, 0.5518, 0.7376]], "relaxed_in": "r²SCAN", "starting_structure": "a calculated one from the Alexandria database"}, "ground_state": {"method": "r²SCAN", "program": "dft", "energy_above_hull_meV_per_atom": 56, "magnetic_order": "none"}, "notes_on_the_results": {"notes": ["The plasma frequency is 3.67 eV at 14° from [10−1], 3.45 along b and 3.41 at 19° from [101], with a root mean square of 3.51. On their own k-mesh, these sums have 0.37 states per eV and atom at the Fermi level.", "The resistivity times λ is 21.7 × 10⁻¹⁶ Ω m² at 9° from a, 24.0 along b and 24.5 at 9° from the normal to the ab plane, with a harmonic mean of 23.3."]}, "run_times": {"this_property": ["r²SCAN single point with band energies, 12 runs (20 atoms, 96 k-points): from 45 s (bands at 53 k-points) to 3.0 min (bands at 144 k-points) on 16 vCPUs, summing to 22 min.", "BoltzTraP2, band interpolation and Boltzmann transport, 5 runs (20 atoms, 9 bands): from 4 s (53 irreducible k-points) to 40 s (2,620 irreducible k-points) on 4 vCPUs (AMD EPYC), summing to 60 s.", "Together these used 5.8 vCPU-hours."]}}